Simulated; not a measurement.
{"material": "amorphous Si₅₈Al₄₂ oxide", "family": "silicate glasses and oxynitrides", "design": {"base": "Si", "second": "Al", "second_percent": 42, "third": null, "third_percent": 0, "fourth": null, "fourth_percent": 0, "nitrogen": 0}, "nominal_atomic_percent": {"Al": 15.05, "O": 64.16, "Si": 20.79}, "method": "The learned potential PET-MAD-S 1.6 cooled 6 melts of about 101 atoms (starting temperature 3700 to 4300 K) at 82 to 95 K/ps, with its pressure corrected to DFT's, to 45% of their starting temperature, and then to 300 K in a few ps. r²SCAN+rVV10 then relaxed each glass's atoms and volume at 0 K. Springs kept the hot anions from pairing. So fast a quench leaves more disorder than a real glass has, and the composition may really crystallise or unmix. VASP then calculated the cells in r²SCAN+rVV10 at one k-point, without spin. A cell counts as relaxed if no force is over 0.15 eV/Å. A learned potential proposes how the ions follow a strain or a field, and directions in which it slides are pinned. That can leave one cell's modulus a fifth too high. The moduli are Voigt's averages, an upper bound. Neighbours are counted within 1.32 times the cation's usual distance to its three nearest anions, and their means are over the cations. The mean bond length averages each kind of bond's median. The formation energy is from the elements' crystals and molecules, whose runs had their own cutoff and k-meshes, with no correction. The electrons' responses are plain r²SCAN's. The spectrum is of independent electrons on a finer mesh, with the empty bands raised by HSE06's shift. Tauc's line is fitted where α is 30,000 to 200,000 per cm, and no gap is given where it ends well below the cells' lowest transitions. The index is at 633 nm, from ε∞ in a finite field, with that spectrum's dispersion.", "check_against_measurements": {"summary": "Against measurements on dense films and bulk glasses of oxides and oxynitrides, this method's mean error, and its root-mean-square error in a change, were: density 1% low and 5% (45 cases); Young's modulus 18% low and 21% (29 cases); index 1% high and 3% (34 cases); dielectric constant κ 3% low and 37% (76 cases); Tauc gap 13% low and 23% (31 cases, and 1 with no value). Over amorphous materials of all sorts, they were 1% high and 2% for 50 bond lengths, and 1% high and 13% for 53 coordination numbers. No formation energy or thermal conductivity was compared.", "properties": {"density": {"bar": "met", "least_change_taken_as_resolved": "12%"}, "Young's modulus": {"bar": "missed, with an error in a change of 21% (23% among films), against a bar of 11% and 64% for predicting no change", "least_change_taken_as_resolved": "26%"}, "refractive index": {"bar": "missed, with an error in a change of 4.1% among films, against a bar of 3.5% and 19% for predicting no change", "least_change_taken_as_resolved": "7%"}, "dielectric constant κ": {"bar": "missed, with an error in a change of 37% (45% among films), against a bar of 15% and 90% for predicting no change", "least_change_taken_as_resolved": "57%"}, "Tauc gap": {"bar": "missed, with an error in a change of 23%, against a bar of 9% and 39% for predicting no change", "least_change_taken_as_resolved": "26%"}, "mean bond length": {"bar": "missed, with an error in a change of 2.7% among films, against a bar of 2% and 22% for predicting no change", "least_change_taken_as_resolved": "4%"}, "mean coordination number": {"bar": "missed, with an error in a change of 13% (15% among films), against a bar of 10% and 69% for predicting no change", "least_change_taken_as_resolved": "17%"}}}, "density_g_per_cm3": {"mean": 2.414, "standard_error": 0.047, "cells": 6}, "youngs_modulus_gpa": {"mean": 80.916, "standard_error": 3.176, "cells": 6}, "refractive_index": {"mean": 1.508, "standard_error": 0.011, "cells": 4}, "static_dielectric_constant": {"mean": 4.767, "standard_error": 0.235, "cells": 4}, "tauc_gap_ev": {"mean": 6.482, "standard_error": 0.093, "cells": 4}, "mean_coordination": {"mean": 4.092, "standard_error": 0.015, "cells": 6}, "mean_bond_length_angstrom": {"mean": 1.689, "standard_error": 0.001, "cells": 6}, "formation_energy_ev_per_atom": {"mean": -3.017, "standard_error": 0.005, "cells": 6}, "reuss_lower_bound_on_youngs_modulus_gpa": 74.979, "neighbours": {"Al": {"O": {"number": 4.207, "median_distance_angstrom": 1.781}}, "O": {"Al": {"number": 0.992, "median_distance_angstrom": 1.781}, "Si": {"number": 1.295, "median_distance_angstrom": 1.619}}, "Si": {"O": {"number": 4.008, "median_distance_angstrom": 1.619}}}, "spectrum": {"note": "Near and below the gap it includes the defect states that so fast a quench leaves.", "photon_energy_ev": [5.5, 6.0, 6.5, 7.0, 7.5, 8.0, 8.5, 9.0, 9.5], "epsilon_2": [0.0, 0.005, 0.024, 0.063, 0.141, 0.289, 0.435, 0.645, 0.809]}, "notes_on_the_results": {"remarks": ["HSE06's highest filled and lowest empty levels at Γ, which may be a defect's, lie 5.81, 5.56, 5.95, 5.89 eV apart in the cells. It puts the six levels on each side of the gap 1.14 eV further apart, on average, than r²SCAN does.", "Tauc's line is fitted to the cells' mean r²SCAN spectrum of independent electrons, raised by that much, where α is 30,000 to 200,000 cm⁻¹. α first reaches 10,000 cm⁻¹ at 6.85 eV and 100,000 cm⁻¹ at 8.40 eV.", "The cells' own indices are 1.515, 1.537, 1.493, 1.486, and those cells' mean density is 2.376 g/cm³."]}, "run_times": ["melt and quench on the learned potential PET-MAD-S 1.6 (with VASP's single points, to correct its pressure), 6 runs (98 to 103 atoms): 3,547 to 4,062 s each on 4 vCPUs (Intel Xeon).", "r²SCAN+rVV10 relaxation in VASP, 6 runs (98 to 103 atoms): 172 to 401 s each on 16 vCPUs (AMD EPYC, Intel Xeon).", "r²SCAN response to a field in VASP, 4 runs (98 to 103 atoms): 856 to 1,540 s each on 16 vCPUs (AMD EPYC).", "r²SCAN+rVV10 force constants in VASP, 4 runs (98 to 103 atoms): 443 to 659 s each on 16 vCPUs (AMD EPYC).", "r²SCAN+rVV10 elastic constants in VASP, 6 runs (98 to 103 atoms): 462 to 969 s each on 16 vCPUs (AMD EPYC, Intel Xeon).", "HSE06 levels in VASP, 4 runs (98 to 103 atoms): 60 to 290 s each on 16 vCPUs (AMD EPYC, Intel Xeon).", "r²SCAN optical spectrum in VASP, 4 runs (98 to 103 atoms): 376 to 1,149 s each on 16 vCPUs (AMD EPYC, Intel Xeon).", "r²SCAN response to a field in VASP (again, by damped steps, as the Born charges had missed their sum rule), 2 runs (98 to 103 atoms): 1,344 to 1,380 s each on 16 vCPUs (AMD EPYC, Intel Xeon)."]}